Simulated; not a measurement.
{"formula": "Mg3Bi2", "space_group": "P-3m1", "property": "phonon spectrum", "method": {"name": "harmonic phonons by finite displacements in r²SCAN+rVV10", "program": "The DFT code for the forces and phonopy 4.13 for the interpolation, with our own scripts for the force constants and sums", "known_error": "In our tests of r²SCAN on insulators without moments, the highest optical frequency at Γ, without any longitudinal shift, was typically 1.3% from the measured one (91 crystals) and the entropy at 298 K 1.2% (62), with nine in ten within about 6 and 4%, but one soft polar mode was 30% too low."}, "notes": ["The force constants are from frozen waves at 8 distinct wavevectors, on a superlattice that is at least 14 Å across.", "The LO–TO splitting is from Born charges and ε∞ found by perturbation theory with r²SCAN.", "The optical frequencies at Γ are without the shift of the longitudinal modes.", "The sums over the modes are given whether or not the crystal survives to each temperature, and leave out anharmonicity and thermal expansion.", "An instability between the calculated wavevectors could be missed, as could a weak one to a uniform strain.", "The Debye temperature is that of a Debye spectrum with the same mean frequency, and can lie far from the usual one, which rests on the sound waves.", "The dispersion's lines are in the reciprocal axes of the conventional cell, and run from Γ up to the wave that doubles the primitive cell. A point with * is interpolated, which is least sure for the lowest branches, and can make a real mode imaginary. At ζ = 0 the longitudinal modes have their shift for that direction.", "The vibrations are calculated without spin–orbit coupling, which can shift them with such heavy atoms.", "The remaining notes are on the crystal's structure and ground state.", "Without spin–orbit coupling, the gap in r²SCAN+rVV10 of a compound of Pb, Bi or Po can be far wider than the real one, as it is in PbTe and Bi₂Te₃.", "With spin–orbit coupling a gap in r²SCAN+rVV10 is usually too narrow, so it needn't be nearer the real one than the gap without."], "structure": {"cell": {"a": 4.647, "c": 7.373}, "sites": [["Mg", "1a", 0, 0, 0], ["Mg", "2d", "1/3", "2/3", 0.3711], ["Bi", "2d", "1/3", "2/3", 0.7773]], "relaxed_in": "r²SCAN+rVV10", "starting_structure": "a calculated one from the Materials Project"}, "values": {"has_imaginary_modes": false, "highest_frequency_cm-1": 282, "optical_frequencies_at_gamma_cm-1": [58, 58, 87, 125, 125, 136, 202, 202, 213, 226, 226, 242], "highest_longitudinal_frequency_at_gamma_cm-1": 243, "frequencies_at_zone_boundary_cm-1": {"L": [20, 41, 56, 63, 67, 89, 114, 121, 147, 182, 184, 195, 225, 243, 282], "M": [23, 45, 52, 58, 74, 80, 112, 134, 147, 180, 193, 194, 229, 251, 254], "A": [30, 30, 42, 42, 64, 74, 134, 134, 186, 202, 202, 225, 228, 228, 233]}, "dispersion_cm-1": {"(ζ, 0, 0)": {"ζ = 0": [0, 0, 0, 58, 58, 87, 125, 136, 156, 202, 213, 226, 226, 231, 242], "ζ = 1/8*": [16, 18, 35, 59, 64, 84, 125, 133, 157, 200, 205, 210, 225, 237, 245], "ζ = 1/4": [23, 35, 55, 58, 68, 80, 122, 127, 157, 187, 195, 196, 226, 245, 250], "ζ = 3/8*": [23, 48, 48, 58, 71, 80, 113, 132, 151, 180, 193, 193, 228, 249, 254], "ζ = 1/2": [23, 45, 52, 58, 74, 80, 112, 134, 147, 180, 193, 194, 229, 251, 254]}, "(ζ, ζ, 0)": {"ζ = 0": [0, 0, 0, 58, 58, 87, 125, 136, 156, 202, 213, 226, 226, 231, 242], "ζ = 1/6*": [33, 40, 58, 64, 65, 78, 117, 130, 155, 184, 190, 199, 228, 244, 246], "ζ = 1/4": [41, 51, 57, 69, 73, 82, 110, 128, 143, 180, 181, 194, 232, 242, 242], "ζ = 1/3*": [41, 55, 55, 78, 83, 83, 103, 130, 130, 179, 179, 189, 234, 240, 240], "ζ = 1/2": [23, 45, 52, 58, 74, 80, 112, 134, 147, 180, 193, 194, 229, 251, 254]}, "(0, 0, ζ)": {"ζ = 0": [0, 0, 0, 58, 58, 87, 125, 125, 188, 202, 202, 213, 226, 226, 243], "ζ = 1/8*": [9, 9, 21, 56, 56, 86, 127, 127, 187, 202, 202, 214, 226, 226, 242], "ζ = 1/4*": [18, 18, 40, 51, 51, 83, 130, 130, 187, 202, 202, 217, 227, 227, 239], "ζ = 3/8*": [26, 26, 45, 45, 55, 79, 133, 133, 186, 202, 202, 222, 227, 227, 235], "ζ = 1/2": [30, 30, 42, 42, 64, 74, 134, 134, 186, 202, 202, 225, 228, 228, 233]}}, "density_of_states": {"bin_width_cm-1": 20, "percent_of_modes": [0, 7, 16, 13, 4, 5, 9, 6, 3, 16, 2, 8, 9, 2, 0]}, "mean_frequency_cm-1": 135, "mean_frequency_by_element_cm-1": {"Mg": 179, "Bi": 69}, "debye_temperature_of_the_mean_frequency_K": 260, "widest_gap_cm-1": 14, "branch_groups": [{"branches": 6, "range_cm-1": [0, 89], "kinetic_energy_percent": {"Bi": 89, "Mg": 11}}, {"branches": 9, "range_cm-1": [103, 282], "kinetic_energy_percent": {"Mg": 93}}], "zero_point_energy_meV_per_atom": 25.2, "vibrational_free_energy_meV_per_atom": {"50 K": 24, "100 K": 17, "200 K": -9, "298 K": -46, "600 K": -204, "1000 K": -473}, "vibrational_entropy_J_per_K_mol_atoms": {"50 K": 7.6, "100 K": 17.4, "200 K": 31.7, "298 K": 41.0, "600 K": 58.0, "1000 K": 70.7}, "isochoric_heat_capacity_J_per_K_mol_atoms": {"50 K": 10.6, "100 K": 17.9, "200 K": 22.6, "298 K": 23.8, "600 K": 24.7, "1000 K": 24.8}, "isochoric_specific_heat_at_298_K_J_per_g_K": 0.243, "mean_on_site_force_constant_N_per_m": {"Mg": 51, "Bi": 81}, "rms_displacement_along_one_axis_at_298_K_Å": {"Mg": 0.146, "Bi": 0.122}, "rms_displacement_along_one_axis_at_0_K_Å": {"Mg": 0.069, "Bi": 0.039}, "rms_displacement_by_axis_at_298_K_Å": {"Mg": {"c": 0.143, "perpendicular to c": 0.147}, "Bi": {"c": 0.113, "perpendicular to c": 0.126}}}, "measured": ["Measured: Debye temperature 175 K (single crystal, calorimetric, T^3 term of low-temperature heat capacity).", "Measured: standard entropy 45.85 cal/(mol K) (298 K).", "Measured: standard entropy 191.9 J/(mol K) (298 K)."], "ground_state": {"method": "r²SCAN+rVV10", "program": "dft", "energy_above_hull_meV_per_atom": 0, "magnetic_order": "none"}, "notes_on_the_results": {"notes": ["The zone's boundary is listed only where a wave doubles the cell. The softest mode there has 85% of its kinetic energy on Bi and 15% on Mg, and moves the atoms mostly perpendicular to c.", "The remaining notes are on the crystal's structure and ground state.", "Spin–orbit coupling takes the ground state's density of states at the Fermi level from 0.00 to 0.03 per eV per atom."]}, "run_times": {"this_property": ["r²SCAN+rVV10 single point (5 atoms, 576 k-points): 15 s on 4 vCPUs (AMD EPYC).", "r²SCAN+rVV10 single point, 10 runs: from 11 s (5 atoms, 576 k-points) to 25 s (10 atoms, 288 k-points) on 16 vCPUs (AMD EPYC), summing to 2.9 min.", "r²SCAN+rVV10 single point, 30 runs: from 12 s (10 atoms, 288 k-points) to 70 s (20 atoms, 144 k-points) on 16 vCPUs, summing to 18 min.", "r²SCAN DFPT permittivity and Born charges with their ground state (5 atoms, 320 k-points, further k-points of its own for the field's response): 42 s on 16 vCPUs (AMD EPYC).", "phonopy, phonon spectrum and thermal properties from given force constants (5 atoms): 2 s on 4 vCPUs (AMD EPYC).", "phonopy, phonon density of states from given force constants (5 atoms): 2 s on 4 vCPUs (AMD EPYC).", "phonopy, phonon dispersion from given force constants (5 atoms): 2 s on 4 vCPUs (AMD EPYC).", "Together these used 5.7 vCPU-hours."]}}